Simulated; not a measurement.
{"formula": "LaCo2GaC", "space_group": "Cmcm", "property": "relaxed structure and formation energy", "method": {"name": "r²SCAN", "program": "dft", "known_error": "On magnetic metals in our tests, it missed measured formation enthalpies by 0.08 eV per atom and volumes by 2% on average. Its competing phases and elements may have used any of our builds. Put on one zero, their energies agreed within 0.13 meV per atom in nine of ten, but about one magnetic run in fifty ended in another state."}, "notes": ["A learned potential took the relaxation's first steps, and DFT finished it. No distortion of lower symmetry was looked for, except any that an order of spins or orbitals brings, so the crystal may be unstable against one.", "The hull is built from a list of measured and predicted phases of these elements, in the same method. Most of those were relaxed by a learned potential and then loosely by DFT, which in a few left the potential's cell as it was.", "In our tests the cohesive energies of 22 transition metals missed by 0.4 eV per atom on average, and a compound carries its elements' errors in proportion.", "The states at the Fermi level are averaged over about 0.1 eV.", "Our list of phases has no other structure of this formula, so none was compared.", "r²SCAN puts the magnetic metals Cr, Fe and Co too low in energy beside many of their compounds, so one that has been made can seem unstable, most of all where that element is among its competing phases. In our tests, the formation energies of CoSb, Co₂P, Zr₂Co, HfCo₂, FeGe, FeSi and Cr₃Si lay about 0.1 to 0.2 eV per atom above measured ones, but those of Pt's alloys with Cr or Fe (CrPt₃, FePt, FePt₃ and Fe₃Pt) lay about as far below.", "r²SCAN can give a metal moments that are too large, or that the real one lacks, and can choose the wrong order."], "values": {"formation_energy_eV_per_atom": -0.232, "energy_above_hull_meV_per_atom": 136, "cohesive_energy_eV_per_atom": 5.0, "band_gap_eV": 0.0, "states_at_fermi_level_per_eV_per_atom": 0.61, "unenhanced_sommerfeld_coefficient_mJ_per_K2_per_mol_of_atoms": 1.45, "density_g_per_cm3": 7.41, "volume_Å3_per_atom": 15.17, "magnetic_order": "antiferromagnetic", "kind_of_order_is_decided_in_this_method": true, "net_moment_μB_per_formula_unit": 0.0, "dimensions_of_bonding": 3, "is_polar": false, "nearest_neighbours_Å": {"Co–C": 1.76, "Co–Ga": 2.51, "La–C": 2.75}, "neighbours": {"La": "4 C at 2.75 Å, 3 Ga (1 at 3.07 and 2 at 3.10 Å), 10 Co (4 at 3.18, 2 at 3.30 and 4 at 3.35 Å) and 2 La at 3.65 Å", "Co": "1 C at 1.76 Å, 1 Co at 2.47 Å, 3 Ga (2 at 2.51 and 1 at 2.52 Å) and 5 La (2 at 3.18, 1 at 3.30 and 2 at 3.35 Å) [2 more Co at 3.02 Å]", "Ga": "6 Co (4 at 2.51 and 2 at 2.52 Å) and 3 La (1 at 3.07 and 2 at 3.10 Å)", "C": "2 Co at 1.76 Å (180° apart) and 4 La at 2.75 Å [CCo₂La₄ octahedron, angles 83 to 97°]"}, "lowest_mixture_of_other_formulas": [{"formula": "LaCoC2", "space_group": "Cc", "share_of_atoms": 0.4, "formation_energy_eV_per_atom": -0.307, "structure_is_from": "the Materials Project"}, {"formula": "LaGa2", "space_group": "P6/mmm", "share_of_atoms": 0.3, "formation_energy_eV_per_atom": -0.819, "structure_is_from": "the Materials Project"}, {"formula": "Co", "share_of_atoms": 0.3}], "energy_above_that_mixture_meV_per_atom": 136}, "structure": {"cell": {"a": 4.116, "b": 10.789, "c": 6.831}, "sites": [["La", "4c", 0, 0.4408, 0.25], ["Co", "8f", 0, 0.1576, 0.0692], ["Ga", "4c", 0, 0.7257, 0.25], ["C", "4a", 0, 0, 0]], "relaxed_in": "r²SCAN", "before_relaxation": {"source": "a calculated one from the Alexandria database", "space_group": "Cmcm", "cell": {"a": 4.068, "b": 10.79, "c": 6.926}, "sites": [["La", "4c", 0, 0.4406, 0.25], ["Co", "8f", 0, 0.158, 0.0632], ["Ga", "4c", 0, 0.7236, 0.25], ["C", "4a", 0, 0, 0]]}}, "notes_on_the_results": {"notes": ["Through its 4 C, La shares edges with 4 La, and corners with 4 La (La–C–La 180°). That count leaves out Co and Ga.", "The formation energy is relative to double hcp La, ferromagnetic fcc Co (lower in r²SCAN than its usual form), α-Ga and graphite."]}, "run_times": {"relaxation_and_ground_state": ["The learned potential PET-OMat, first guess at the structure, which DFT may not use (10 atoms): 7 s on 4 vCPUs (Intel Xeon).", "r²SCAN single point, 8 runs (10 atoms): from 13 s (288 k-points, light settings) to 53 s (300 k-points, spin-polarised, light settings) on 4 vCPUs (AMD EPYC), summing to 3.5 min.", "r²SCAN single point, 12 runs (spin-polarised): from 13 s (20 atoms, 150 k-points, light settings) to 46 s (20 atoms, 336 k-points) on 16 vCPUs (AMD EPYC), summing to 4.1 min.", "r²SCAN relaxation, 4 runs: from 10 s (10 atoms, 240 k-points, 5 steps) to 69 s (20 atoms, 150 k-points, spin-polarised, 9 steps) on 16 vCPUs (AMD EPYC), summing to 2.2 min.", "r²SCAN single point with band energies (20 atoms, 336 k-points, bands at 150 k-points, spin-polarised): 58 s on 16 vCPUs (AMD EPYC).", "Together these used 2.2 vCPU-hours."]}}